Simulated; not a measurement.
{"formula": "Ti5S8", "space_group": "C2/m", "property": "electric field gradients and quadrupole couplings", "method": {"name": "r²SCAN", "program": "dft", "known_error": "In our tests on 74 crystals, none a known magnet or with a U, 83 quadrupole couplings lay typically 10% from the measured ones, but small ones can be far off, and in four salts with nearly degenerate d orbitals Fe's Mössbauer splittings were mostly 1.6 to 3 times too large."}, "notes": ["The gradients are for atoms at rest. Vzz is the tensor's principal value of largest size. A coupling is the size of eQVzz/h, for the isotope's tabulated quadrupole moment Q (Stone, IAEA, INDC(NDS)-0833, 2021). A site's number counts its element's sites in the structure's order.", "The gradients are those of the magnetic state, whose order, uneven filling of the orbitals or slight distortion can give a site a gradient or an asymmetry that the structure's symmetry forbids. Where it makes a site's atoms differ, the largest is given. An NQR line leaves out the hyperfine field of that order, which would split it."], "caution": "Some of these results are doubtful; see the notes after them.", "structure": {"cell": {"a": 11.538, "b": 6.882, "c": 8.232, "beta": 133.81}, "sites": [["Ti", "2a", 0, 0, 0], ["Ti", "4h", 0, 0.2644, 0.5], ["Ti", "4i", 0.2559, 0, 0.0108], ["S", "4i", 0.0352, 0, 0.3304], ["S", "4i", 0.4587, 0, 0.6671], ["S", "8j", 0.2082, 0.2491, 0.1697]], "relaxed_in": "r²SCAN", "starting_structure": "a calculated one from the Materials Project"}, "values": {"sites": {"Ti1": {"Vzz_1e21_V_per_m2": -5.66, "asymmetry": 0.06, "Vzz_axis": "along a", "isotope": "49Ti", "quadrupole_coupling_size_MHz": 33.8, "highest_NQR_line_MHz": 7.25}, "Ti2": {"Vzz_1e21_V_per_m2": -2.3, "asymmetry": 0.46, "Vzz_axis": "at 45° to its shortest bond (to S)", "isotope": "49Ti", "quadrupole_coupling_size_MHz": 13.8, "highest_NQR_line_MHz": 2.88}, "Ti3": {"Vzz_1e21_V_per_m2": -4.49, "asymmetry": 0.19, "Vzz_axis": "at 39° to its shortest bond (to S)", "isotope": "49Ti", "quadrupole_coupling_size_MHz": 26.8, "highest_NQR_line_MHz": 5.73}, "S1": {"Vzz_1e21_V_per_m2": 1.53, "asymmetry": 0.63, "isotope": "33S", "quadrupole_coupling_size_MHz": 2.57, "highest_NQR_line_MHz": 1.37}, "S2": {"Vzz_1e21_V_per_m2": -0.89, "asymmetry": 0.26, "isotope": "33S", "quadrupole_coupling_size_MHz": 1.49, "highest_NQR_line_MHz": 0.753}, "S3": {"Vzz_1e21_V_per_m2": 1.28, "asymmetry": 0.55, "isotope": "33S", "quadrupole_coupling_size_MHz": 2.15, "highest_NQR_line_MHz": 1.13}}}, "ground_state": {"method": "r²SCAN", "program": "dft", "energy_above_hull_meV_per_atom": 2, "magnetic_order": "antiferromagnetic", "kind_of_order_is_decided_in_this_method": false}, "notes_on_the_results": {"notes": ["At S1, S2 and S3, a coarser mesh of k-points may change the gradient by up to a quarter, or by 0.04 × 10²¹ V/m² where it is small.", "The remaining notes are on the crystal's structure and ground state.", "Learned potentials relaxed some other structures of this formula and put them higher, and DFT didn't calculate them, so one may still be lower.", "The magnetic order is undecided, since the lowest states are too close to rank with confidence. Only some starts reach its moments, and DFT often gives such a metal moments that the real one lacks, so this one's may not be real."]}, "run_times": {"this_property": ["r²SCAN single point with electric field gradients, 2 runs (26 atoms, spin-polarised): 39 s (108 k-points) and 74 s (256 k-points) on 16 vCPUs (AMD EPYC)."]}}